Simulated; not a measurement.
{"formula": "Ba2Mg17", "space_group": "R-3m", "property": "plasma frequency and Fermi velocity", "method": {"name": "r²SCAN", "program": "The DFT code and BoltzTraP2 26.3.1", "known_error": "In our tests on 28 metals, its plasma frequencies missed the measured ones by 13% in the median and were mostly too high, most of all in the magnets Fe and FeSn, at 1.7 and 2.6 times the measured."}, "notes": ["BoltzTraP2 interpolated the bands from 7391 irreducible k-points. The sums over the Fermi surface are at 300 K, without spin–orbit coupling. The plasma frequency is Drude's, unscreened. All electrons are taken to have one mean free path λ, which isn't calculated. Correlations that make electrons heavier are left out."], "values": {"plasma_frequency_eV": 3.28, "rms_fermi_velocity_1e5_m_per_s": 4.45, "resistivity_times_mean_free_path_1e-16_ohm_m2": 22.0, "lowest_plasma_frequency_eV": 3.15, "highest_plasma_frequency_eV": 3.53, "resistivity_times_mean_free_path_along_best_axis_1e-16_ohm_m2": 19.5, "resistivity_times_mean_free_path_along_worst_axis_1e-16_ohm_m2": 23.5}, "structure": {"cell": {"a": 10.623, "c": 15.527}, "sites": [["Ba", "6c", 0, 0, 0.3388], ["Mg", "6c", 0, 0, 0.0976], ["Mg", "9d", 0.5, 0, 0.5], ["Mg", "18f", 0.2916, 0, 0], ["Mg", "18h", 0.1661, 0.8339, 0.1798]], "relaxed_in": "r²SCAN", "starting_structure": "a calculated one from the Materials Project"}, "ground_state": {"method": "r²SCAN", "program": "dft", "energy_above_hull_meV_per_atom": 0, "magnetic_order": "none"}, "notes_on_the_results": {"notes": ["The plasma frequency is 3.15 eV in the ab plane and 3.53 along c, with a root mean square of 3.28. On their own k-mesh, these sums have 0.55 states per eV and atom at the Fermi level.", "The resistivity times λ is 23.5 × 10⁻¹⁶ Ω m² in the ab plane and 19.5 along c, with a harmonic mean of 22.0."]}, "run_times": {"this_property": ["r²SCAN single point with band energies, 18 runs (19 atoms, 108 k-points): from 8 s (bands at 26 k-points) to 2.7 min (bands at 1,478 k-points) on 16 vCPUs (AMD EPYC), summing to 17 min.", "BoltzTraP2, band interpolation and Boltzmann transport, 6 runs (19 atoms): from 2 s (8 bands, 26 irreducible k-points) to 39 s (11 bands, 2,353 irreducible k-points) on 4 vCPUs (AMD EPYC), summing to 62 s.", "BoltzTraP2, band interpolation and Boltzmann transport (19 atoms, 11 bands, 7,391 irreducible k-points): 4.4 min on 32 vCPUs (AMD EPYC).", "Together these used 6.8 vCPU-hours."]}}